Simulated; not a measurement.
{"formula": "C10H14F3NO3S", "space_group": "P2_1", "property": "electric field gradients and quadrupole couplings", "method": {"name": "r²SCAN+rVV10", "program": "dft", "known_error": "In our tests on 74 crystals, 83 quadrupole couplings of various elements lay typically 10% from the measured ones, and within 25% four times in five, though small ones can be far off."}, "notes": ["The gradients are for atoms at rest. Vzz is the tensor's principal value of largest size. A coupling is the size of eQVzz/h, for the isotope's tabulated quadrupole moment Q (Stone, IAEA, INDC(NDS)-0833, 2021). A site's number counts its element's sites in the structure's order.", "Our tests had no ²H, and no ¹⁴N in a molecule. Where water or a CH₃, NH₃ or NH₄ group turns, a measured coupling is an average, and can be far smaller.", "The remaining notes are on the crystal's structure and ground state.", "In a crystal of molecules, the gap in r²SCAN+rVV10 was typically 35 to 45% narrower than by G₀W₀ in our tests."], "caution": "Some of these results are doubtful; see the notes after them.", "values": {"sites": {"C1": {"Vzz_1e21_V_per_m2": 3.84, "asymmetry": 0.3}, "C2": {"Vzz_1e21_V_per_m2": 3.6, "asymmetry": 0.53}, "C3": {"Vzz_1e21_V_per_m2": -3.8, "asymmetry": 0.69}, "C4": {"Vzz_1e21_V_per_m2": 2.86, "asymmetry": 0.72}, "C5": {"Vzz_1e21_V_per_m2": -2.3, "asymmetry": 0.82}, "C6": {"Vzz_1e21_V_per_m2": -4.48, "asymmetry": 0.01}, "C7": {"Vzz_1e21_V_per_m2": 0.79, "asymmetry": 0.3}, "C8": {"Vzz_1e21_V_per_m2": 0.84, "asymmetry": 0.23}, "C9": {"Vzz_1e21_V_per_m2": 0.95, "asymmetry": 0.27}, "C10": {"Vzz_1e21_V_per_m2": 1.67, "asymmetry": 0.1}, "H1": {"Vzz_1e21_V_per_m2": 2.6, "asymmetry": 0.06, "isotope": "2H", "quadrupole_coupling_size_MHz": 0.18, "highest_NQR_line_MHz": 0.137}, "H2": {"Vzz_1e21_V_per_m2": 2.9, "asymmetry": 0.03, "isotope": "2H", "quadrupole_coupling_size_MHz": 0.2, "highest_NQR_line_MHz": 0.152}, "H3": {"Vzz_1e21_V_per_m2": 2.69, "asymmetry": 0.04, "isotope": "2H", "quadrupole_coupling_size_MHz": 0.186, "highest_NQR_line_MHz": 0.142}, "H4": {"Vzz_1e21_V_per_m2": 3.08, "asymmetry": 0.22, "isotope": "2H", "quadrupole_coupling_size_MHz": 0.213, "highest_NQR_line_MHz": 0.171}, "H5": {"Vzz_1e21_V_per_m2": 2.77, "asymmetry": 0.02, "isotope": "2H", "quadrupole_coupling_size_MHz": 0.191, "highest_NQR_line_MHz": 0.145}, "H6": {"Vzz_1e21_V_per_m2": 2.37, "asymmetry": 0.04, "isotope": "2H", "quadrupole_coupling_size_MHz": 0.164, "highest_NQR_line_MHz": 0.125}, "H7": {"Vzz_1e21_V_per_m2": 2.79, "asymmetry": 0.04, "isotope": "2H", "quadrupole_coupling_size_MHz": 0.193, "highest_NQR_line_MHz": 0.147}, "H8": {"Vzz_1e21_V_per_m2": 2.72, "asymmetry": 0.04, "isotope": "2H", "quadrupole_coupling_size_MHz": 0.188, "highest_NQR_line_MHz": 0.143}, "H9": {"Vzz_1e21_V_per_m2": 2.82, "asymmetry": 0.03, "isotope": "2H", "quadrupole_coupling_size_MHz": 0.195, "highest_NQR_line_MHz": 0.147}, "H10": {"Vzz_1e21_V_per_m2": 2.78, "asymmetry": 0.04, "isotope": "2H", "quadrupole_coupling_size_MHz": 0.192, "highest_NQR_line_MHz": 0.146}, "H11": {"Vzz_1e21_V_per_m2": 2.8, "asymmetry": 0.03, "isotope": "2H", "quadrupole_coupling_size_MHz": 0.194, "highest_NQR_line_MHz": 0.147}, "H12": {"Vzz_1e21_V_per_m2": 2.79, "asymmetry": 0.03, "isotope": "2H", "quadrupole_coupling_size_MHz": 0.193, "highest_NQR_line_MHz": 0.146}, "H13": {"Vzz_1e21_V_per_m2": 2.74, "asymmetry": 0.02, "isotope": "2H", "quadrupole_coupling_size_MHz": 0.189, "highest_NQR_line_MHz": 0.143}, "H14": {"Vzz_1e21_V_per_m2": 2.75, "asymmetry": 0.04, "isotope": "2H", "quadrupole_coupling_size_MHz": 0.19, "highest_NQR_line_MHz": 0.144}, "O1": {"Vzz_1e21_V_per_m2": 15.2, "asymmetry": 0.58, "isotope": "17O", "quadrupole_coupling_size_MHz": 9.4, "highest_NQR_line_MHz": 2.66}, "O2": {"Vzz_1e21_V_per_m2": -14.4, "asymmetry": 0.1, "isotope": "17O", "quadrupole_coupling_size_MHz": 8.88, "highest_NQR_line_MHz": 2.66}, "O3": {"Vzz_1e21_V_per_m2": 14.8, "asymmetry": 0.31, "isotope": "17O", "quadrupole_coupling_size_MHz": 9.14, "highest_NQR_line_MHz": 2.69}, "N": {"Vzz_1e21_V_per_m2": -11.1, "asymmetry": 0.28, "Vzz_axis": "at 76° to the line to its nearest atom, an H", "isotope": "14N", "quadrupole_coupling_size_MHz": 5.5, "highest_NQR_line_MHz": 4.51}, "S": {"Vzz_1e21_V_per_m2": -21.6, "asymmetry": 0.48, "isotope": "33S", "quadrupole_coupling_size_MHz": 36.2, "highest_NQR_line_MHz": 18.8}, "F1": {"Vzz_1e21_V_per_m2": 27.0, "asymmetry": 0.03}, "F2": {"Vzz_1e21_V_per_m2": 27.0, "asymmetry": 0.04}, "F3": {"Vzz_1e21_V_per_m2": 27.1, "asymmetry": 0.03}}}, "structure": {"cell": {"a": 8.193, "b": 9.066, "c": 8.718, "beta": 110.07}, "sites": [["C", "2a", 0.0091, 0, 0.2695], ["C", "2a", 0.0951, 0.6334, 0.7236], ["C", "2a", 0.0995, 0.4765, 0.5232], ["C", "2a", 0.1576, 0.6186, 0.6021], ["C", "2a", 0.203, 0.0292, 0.3002], ["C", "2a", 0.2279, 0.0925, 0.1478], ["C", "2a", 0.3327, 0.5982, 0.1283], ["C", "2a", 0.3798, 0.231, 0.7876], ["C", "2a", 0.3911, 0.9521, 0.7736], ["C", "2a", 0.4778, 0.0974, 0.759], ["H", "2a", 0.0468, 0.4394, 0.8455], ["H", "2a", 0.1101, 0.7267, 0.8043], ["H", "2a", 0.2365, 0.6935, 0.5608], ["H", "2a", 0.2268, 0.2244, 0.4367], ["H", "2a", 0.2408, 0.2214, 0.7203], ["H", "2a", 0.2698, 0.9224, 0.3221], ["H", "2a", 0.255, 0.9507, 0.6945], ["H", "2a", 0.2575, 0.5121, 0.1615], ["H", "2a", 0.271, 0.7044, 0.131], ["H", "2a", 0.33, 0.5779, 0.0039], ["H", "2a", 0.3966, 0.938, 0.8997], ["H", "2a", 0.3983, 0.2391, 0.9176], ["H", "2a", 0.4288, 0.3326, 0.7513], ["H", "2a", 0.4572, 0.8592, 0.7408], ["O", "2a", -0.002, 0.9075, 0.3985], ["O", "2a", 0.1265, 0.4188, 0.4088], ["O", "2a", 0.4263, 0.7493, 0.4557], ["N", "2a", 0.2762, 0.1198, 0.4429], ["S", "2a", 0.4892, 0.1043, 0.5505], ["F", "2a", 0.1594, 0.2285, 0.1093], ["F", "2a", 0.154, 1.0059, 0.0163], ["F", "2a", 0.3981, 0.103, 0.1685]], "relaxed_in": "r²SCAN+rVV10", "starting_structure": "a measured one from the Crystallography Open Database"}, "ground_state": {"method": "r²SCAN+rVV10", "program": "dft", "energy_above_hull_meV_per_atom": 264, "magnetic_order": "none"}, "notes_on_the_results": {"notes": ["By Löwdin's projections, N's p orbital along the axis of Vzz holds 1.77 electrons, and the two across it 1.22 each on average. These counts move charge from anions to cations, so they compare only between sites with like neighbours, and to about 0.03 electron. In our tests such counts followed large changes of a gradient, but not always those of about 10%.", "Where the asymmetry is near 1, Vzz's sign and axis say little.", "The remaining notes are on the crystal's structure and ground state.", "Its volume ends 8% smaller than in the measured structure from which it began. The calculation leaves out thermal and zero-point expansion."]}, "run_times": {"this_property": ["r²SCAN+rVV10 single point with electric field gradients (64 atoms, 72 k-points): 49 s on 16 vCPUs (Intel Xeon).", "r²SCAN+rVV10 single point (64 atoms, 72 k-points): 48 s on 16 vCPUs (AMD EPYC).", "Together these used 26 vCPU-minutes."]}}